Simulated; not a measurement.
{"formula": "KCoIrSe3", "space_group": "P2_1/m", "property": "band gap", "method": {"name": "HSE06, without phonons or spin–orbit coupling, but for the values that name the coupling", "program": "dft", "known_error": "In our tests on 44 magnetic insulators of 3d metals, HSE06 missed the measured gap, mostly an edge of absorption, by 0.7 eV on average, and was usually too wide."}, "notes": ["Whether the gap is direct is judged in the zone of the magnetic cell, which is twice as large as the crystal's primitive cell and folds its bands.", "HSE06 can open a false gap in a magnetic chalcogenide, pnictide or intermetallic compound of V, Cr, Fe, Co or Ni that is really a metal, or make a real gap far too wide: in one of our tests three times the measured one.", "That is with the moments along c, and is only an estimate, since a magnet's band edges may be other states in the two methods.", "The remaining notes are on the crystal's structure and ground state.", "r²SCAN's large moments can open a gap in a chalcogenide or pnictide of Fe, Co or Ni that is really a metal, as FeSe is, though a real gap may also be over twice as wide.", "r²SCAN can choose the wrong magnetic order, or give one to a crystal that really has none."], "caution": "The crystal's structure or ground state is in some doubt; see the notes after the results.", "values": {"band_gap_eV": 1.9, "gap_type": "indirect", "least_direct_gap_eV": 2.0, "band_gap_with_spin_orbit_eV": 1.87}, "structure": {"cell": {"a": 8.296, "b": 3.796, "c": 9.549, "beta": 113.92}, "sites": [["K", "2e", 0.2381, 0.25, 0.2626], ["Co", "2e", 0.0843, 0.25, 0.6037], ["Ir", "2e", 0.6769, 0.25, 0.1557], ["Se", "2e", 0.124, 0.25, 0.8623], ["Se", "2e", 0.5306, 0.25, 0.8713], ["Se", "2e", 0.7664, 0.25, 0.4476]], "relaxed_in": "r²SCAN", "starting_structure": "a calculated one from the Alexandria database"}, "ground_state": {"method": "r²SCAN", "program": "dft", "energy_above_hull_meV_per_atom": 27, "band_gap_eV": 0.73, "band_gap_with_spin_orbit_eV": 0.7, "magnetic_order": "antiferromagnetic"}, "notes_on_the_results": {"notes": ["The gap with spin–orbit coupling is HSE06's, less the 0.03 eV that the coupling takes from the gap in r²SCAN on this structure.", "The remaining notes are on the crystal's structure and ground state.", "In its magnetic order, a distortion strains the crystal by up to 0.6% and shifts atoms by up to 0.08 Å, which is averaged out in the structure that is given."]}, "run_times": {"this_property": ["HSE06 single point with band energies (24 atoms, 18 k-points, bands at 9 k-points, spin-polarised): 58 s on 32 vCPUs (AMD EPYC)."]}}